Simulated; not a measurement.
{"material": "amorphous SiO₂/largely crystalline HfO₂ with an oxide layer of 50% Po and 50% Ta", "family": "dipole layers between amorphous silica and largely crystalline hafnia", "design": {"dopant": "Po", "codopant": "Ta", "share": 50}, "added_cations_1e14_per_cm2": {"Po": 3.63, "Ta": 3.63}, "method": "Learned potentials made this structure. NEP89 quenched the two films, and PET-MAD relaxed them, and then, with every mass set to 25 u, melted the middle of the stack at 5000 K, held it at 3200 K for 4.5 ps, cooled it to 1400 K in 9 ps and then to 100 K, and relaxed it. r²SCAN at 500 eV (PAW, Γ point, dipole correction) then relaxed it for up to 12 steps, towards 0.12 eV/Å. Atoms tagged 0 stayed where the potentials put them, and those tagged 2 moved as one body. The undoped stacks' and crystalline oxides' values were calculated beforehand in the DFT code, with the same PAW files. A threshold shift is the vacuum step of a blank, which is the same stack with a layer of HfO₂, less this stack's.", "check_against_measurements": "This method missed its check: for six elements, differences between mean shifts were 0.32 V off, where 0.25 was allowed and predicting no change gives 0.44. That supports a large change's direction, and not its size. The other quantities are unchecked. No measured shift was compared for Po.", "limits": "There is no silicon channel, gate metal or fixed charge, and the layer was put at the interface by hand. The potentials have no explicit long-range electrostatics. PET-MAD's energies favour large dipoles more than r²SCAN's do, so it probably exaggerates differences between layers. The slab's free faces can set its gap. The melt's height is fixed by an assumed volume for each oxide, which the added thickness mostly repeats.", "note": "This is one small glass. Its step scatters from glass to glass by 0.6 to 1.2 V, depending on the layer, so only the mean of many is a prediction. A state's shares are as the DFT code divides it among the atoms, and another division would give other shares.", "zero_of_the_shifts": "The blank only adds HfO₂ to HfO₂, which should shift nothing, yet its vacuum step lies 0.26 ± 0.05 V from that of the stack with no layer, for an unknown cause. So the zero of these shifts is unsure by about that much, and those from the blank were mostly more negative than the measured ones.", "threshold_shift_of_all_cells_V": {"mean": -0.796, "standard_error": 0.076, "cells": 125, "mean_from_the_stack_with_no_layer": -0.512}, "r2SCAN": {"vacuum_step_hafnia_less_silica_eV": -1.823, "slab_gap_eV": 3.646, "highest_filled_state_shares": {"Si": 0.02, "O": 0.9, "Hf": 0.01, "Ta": 0.01, "Po": 0.07}, "lowest_empty_state_shares": {"Si": 0.0, "O": 0.34, "Hf": 0.17, "Ta": 0.49, "Po": 0.0}, "threshold_shift_V": -0.482, "largest_force_left_eV_per_angstrom": 0.061, "dopants": {"Po": {"effective_coordination_number": 4.12, "oxygen_bond_angstrom": 2.127, "share_of_its_oxygens_on_Si": 0.62, "share_of_its_oxygens_on_Hf": 0.25}, "Ta": {"effective_coordination_number": 5.12, "oxygen_bond_angstrom": 1.954, "share_of_its_oxygens_on_Si": 0.18, "share_of_its_oxygens_on_Hf": 0.82}}, "Si_O_Si_bridges": 39, "oxygens_on_one_Si": 18, "O_O_bonds": 0}, "structure_from_the_learned_potentials": {"cell_angstrom": [10.5, 10.5, 30.0], "elements": "Si O Si Si Si O O Si O O Si O O O O O Si O Si O O O O Si O Si Si O O O O Si O O O Si Si Si O O O Si Si Si Si O Si O O O O O O Si O O Si O O O O O O O O O Si O O Si O O Hf Hf O O O O Hf O Hf O O O O O O O Hf O O O O Hf Hf O O O Hf Hf O O Hf Hf O O O Hf O O O O O O O Hf Hf O Hf O O O O O O O O Hf O Hf O Hf Hf O O Hf O Hf O Hf O Hf Hf O O Ta O O O O O Po Ta O Po O O O Ta O Po O Po O Ta O O O O O", "tags": "00010100000110000111010101100011010000111011011010101100001101001110101121222121112211121121222212212221221122112221221111221112121121122122111111111111111111111111111111", "positions_angstrom": [[4.517, 4.554, 6.356], [3.075, 4.313, 7.05], [4.161, 9.939, 6.373], [7.345, 5.263, 13.713], [8.043, 7.101, 6.439], [5.558, 0.297, 14.811], [4.951, 3.144, 5.7], [3.866, 0.668, 8.854], [1.1, 3.578, 8.716], [8.564, 9.489, 8.805], [5.426, 1.963, 6.717], [9.527, 0.159, 10.89], [1.122, 8.604, 17.525], [9.339, 2.092, 8.444], [1.422, 2.11, 6.609], [8.844, 5.83, 5.842], [1.598, 0.598, 7.19], [1.236, 6.142, 18.584], [6.872, 8.968, 12.114], [7.911, 6.452, 14.775], [9.036, 8.365, 6.501], [2.223, 4.253, 11.985], [6.899, 2.22, 7.282], [2.699, 5.785, 12.015], [2.257, 0.732, 8.668], [5.694, 6.467, 11.357], [9.197, 9.201, 10.283], [7.51, 6.721, 7.936], [4.508, 1.939, 8.071], [8.569, 0.456, 6.548], [1.951, 6.832, 10.997], [7.227, 7.921, 15.118], [5.689, 4.797, 7.463], [3.301, 4.592, 14.908], [2.621, 10.382, 6.154], [6.006, 6.187, 8.235], [9.541, 4.578, 6.558], [8.461, 1.982, 7.063], [6.899, 5.902, 12.297], [5.903, 6.046, 9.812], [0.016, 8.284, 10.085], [9.264, 9.726, 7.337], [2.141, 5.726, 14.754], [3.926, 3.866, 16.169], [1.624, 3.633, 7.163], [10.258, 0.536, 17.008], [1.229, 8.264, 11.157], [5.227, 0.574, 5.902], [4.309, 5.728, 11.728], [0.638, 4.596, 6.299], [4.301, 0.878, 10.396], [5.017, 7.252, 7.514], [2.198, 9.601, 11.057], [1.004, 7.007, 17.155], [9.304, 4.631, 8.191], [4.519, 5.859, 5.365], [5.155, 7.275, 5.888], [0.322, 10.137, 7.382], [1.865, 0.866, 18.617], [8.147, 8.434, 11.243], [6.736, 7.377, 5.504], [2.178, 6.661, 16.083], [4.384, 8.617, 5.467], [4.37, 9.854, 8.013], [2.537, 6.556, 13.446], [9.647, 3.306, 10.648], [1.649, 10.139, 12.537], [8.979, 3.137, 6.041], [2.79, 3.318, 17.235], [10.008, 3.449, 9.076], [6.953, 8.579, 13.684], [1.101, 1.152, 12.671], [3.655, 3.007, 23.115], [2.141, 7.018, 20.426], [8.898, 1.596, 22.629], [3.657, 1.635, 24.589], [1.908, 4.125, 22.812], [4.47, 0.069, 19.598], [0.156, 3.01, 23.11], [7.194, 2.719, 21.0], [5.434, 1.684, 20.518], [7.817, 4.424, 16.793], [5.404, 1.596, 22.629], [3.653, 6.894, 24.56], [4.558, 4.976, 17.252], [10.46, 8.144, 20.969], [9.243, 7.802, 18.814], [1.91, 9.381, 22.801], [5.634, 8.974, 20.362], [8.044, 8.966, 16.032], [7.156, 4.455, 24.633], [0.392, 5.683, 20.792], [3.652, 4.452, 24.635], [0.159, 8.265, 23.081], [5.404, 5.603, 24.199], [8.904, 4.122, 22.818], [5.463, 2.994, 18.966], [3.661, 9.691, 24.619], [8.908, 0.34, 24.207], [10.458, 9.293, 19.177], [5.403, 4.123, 22.823], [0.158, 4.455, 24.628], [7.158, 8.261, 23.085], [3.673, 4.01, 19.028], [0.155, 6.895, 24.553], [5.401, 6.85, 22.607], [3.602, 2.552, 20.86], [8.898, 6.878, 20.475], [5.413, 9.379, 22.804], [1.908, 6.854, 22.603], [2.199, 1.683, 15.322], [6.242, 2.9, 11.7], [7.153, 1.637, 24.59], [0.16, 9.692, 24.619], [0.157, 1.636, 24.58], [7.257, 4.031, 18.54], [3.66, 8.262, 23.082], [7.153, 6.895, 24.561], [9.501, 4.826, 15.74], [6.068, 8.483, 18.518], [4.815, 2.546, 15.82], [7.265, 7.982, 20.991], [8.9, 6.851, 22.604], [7.162, 9.692, 24.624], [8.755, 4.967, 19.607], [3.534, 10.078, 16.448], [6.873, 0.231, 20.729], [1.907, 5.603, 24.192], [10.489, 3.909, 17.521], [7.153, 3.008, 23.116], [1.768, 3.401, 19.455], [8.36, 0.148, 17.003], [8.905, 5.602, 24.194], [3.652, 7.631, 18.258], [10.395, 2.886, 20.833], [5.41, 0.34, 24.208], [1.911, 1.598, 22.627], [3.03, 9.636, 18.272], [8.908, 9.38, 22.802], [1.911, 0.341, 24.205], [10.2, 2.746, 15.194], [1.602, 1.65, 20.457], [0.938, 2.141, 16.708], [8.503, 2.342, 18.904], [1.898, 9.002, 19.848], [8.606, 1.274, 20.428], [8.73, 1.871, 12.862], [0.652, 8.804, 12.636], [0.72, 5.013, 14.588], [7.463, 1.666, 16.239], [10.422, 0.435, 20.579], [7.97, 1.567, 10.996], [5.32, 6.937, 17.7], [8.592, 10.336, 19.018], [6.444, 2.192, 14.471], [6.769, 0.072, 11.937], [3.443, 5.538, 20.148], [5.625, 8.079, 11.525], [3.688, 0.583, 14.854], [3.905, 8.129, 21.004], [4.253, 2.722, 11.466], [4.238, 1.948, 13.314], [0.012, 2.961, 13.053], [2.858, 9.958, 13.623], [0.129, 4.434, 19.423], [10.105, 6.528, 16.554], [6.165, 4.401, 14.387], [5.882, 7.443, 15.976], [6.323, 5.837, 18.873], [8.741, 4.417, 13.771]]}, "structure_after_r2SCAN": {"cell_angstrom": [10.5, 10.5, 30.0], "elements": "Si O Si Si Si O O Si O O Si O O O O O Si O Si O O O O Si O Si Si O O O O Si O O O Si Si Si O O O Si Si Si Si O Si O O O O O O Si O O Si O O O O O O O O O Si O O Si O O Hf Hf O O O O Hf O Hf O O O O O O O Hf O O O O Hf Hf O O O Hf Hf O O Hf Hf O O O Hf O O O O O O O Hf Hf O Hf O O O O O O O O Hf O Hf O Hf Hf O O Hf O Hf O Hf O Hf Hf O O Ta O O O O O Po Ta O Po O O O Ta O Po O Po O Ta O O O O O", "tags": "00010100000110000111010101100011010000111011011010101100001101001110101121222121112211121121222212212221221122112221221111221112121121122122111111111111111111111111111111", "positions_angstrom": [[4.517, 4.554, 6.356], [3.075, 4.313, 7.05], [4.161, 9.939, 6.373], [7.406, 5.277, 13.658], [8.043, 7.101, 6.439], [5.552, 0.317, 14.692], [4.951, 3.144, 5.7], [3.866, 0.668, 8.854], [1.1, 3.578, 8.716], [8.564, 9.489, 8.805], [5.426, 1.963, 6.717], [9.524, 0.096, 10.91], [1.15, 8.626, 17.472], [9.339, 2.092, 8.444], [1.422, 2.11, 6.609], [8.844, 5.83, 5.842], [1.598, 0.598, 7.19], [1.306, 6.162, 18.503], [6.833, 8.943, 12.06], [7.968, 6.478, 14.701], [9.036, 8.365, 6.501], [2.108, 4.282, 11.95], [6.899, 2.22, 7.282], [2.666, 5.778, 11.966], [2.257, 0.732, 8.668], [5.656, 6.436, 11.344], [9.181, 9.156, 10.273], [7.51, 6.721, 7.936], [4.508, 1.939, 8.071], [8.569, 0.456, 6.548], [1.981, 6.845, 10.934], [7.28, 7.941, 15.054], [5.689, 4.797, 7.463], [3.415, 4.665, 14.844], [2.621, 10.382, 6.154], [6.006, 6.187, 8.235], [9.541, 4.578, 6.558], [8.461, 1.982, 7.063], [6.88, 5.899, 12.265], [5.888, 6.018, 9.806], [-0.01, 8.23, 10.065], [9.264, 9.726, 7.337], [2.213, 5.756, 14.709], [3.992, 3.899, 16.106], [1.624, 3.633, 7.163], [10.316, 0.57, 16.852], [1.229, 8.259, 11.104], [5.227, 0.574, 5.902], [4.284, 5.652, 11.692], [0.638, 4.596, 6.299], [4.298, 0.882, 10.396], [5.017, 7.252, 7.514], [2.179, 9.604, 10.972], [1.053, 7.036, 17.086], [9.304, 4.631, 8.191], [4.519, 5.859, 5.365], [5.155, 7.275, 5.888], [0.322, 10.137, 7.382], [1.883, 0.898, 18.548], [8.102, 8.386, 11.198], [6.736, 7.377, 5.504], [2.241, 6.707, 16.023], [4.384, 8.617, 5.467], [4.37, 9.854, 8.013], [2.542, 6.582, 13.38], [9.68, 3.296, 10.65], [1.641, 10.155, 12.45], [8.979, 3.137, 6.041], [2.844, 3.359, 17.163], [10.008, 3.449, 9.076], [6.946, 8.59, 13.633], [1.089, 1.168, 12.546], [3.706, 3.005, 23.052], [2.214, 7.043, 20.362], [8.949, 1.594, 22.567], [3.708, 1.632, 24.526], [1.959, 4.123, 22.75], [4.536, 0.066, 19.512], [0.207, 3.008, 23.048], [7.248, 2.719, 20.932], [5.485, 1.682, 20.447], [7.894, 4.414, 16.74], [5.455, 1.594, 22.566], [3.704, 6.892, 24.497], [4.638, 4.991, 17.193], [10.505, 8.154, 20.916], [9.302, 7.771, 18.763], [1.961, 9.379, 22.738], [5.702, 8.969, 20.29], [8.125, 8.985, 15.939], [7.207, 4.453, 24.571], [0.456, 5.714, 20.716], [3.703, 4.45, 24.572], [0.21, 8.262, 23.018], [5.455, 5.601, 24.136], [8.955, 4.12, 22.756], [5.529, 2.999, 18.905], [3.712, 9.688, 24.556], [8.96, 0.338, 24.144], [10.503, 9.277, 19.146], [5.454, 4.12, 22.76], [0.209, 4.453, 24.565], [7.209, 8.259, 23.022], [3.736, 4.018, 18.966], [0.206, 6.892, 24.49], [5.452, 6.848, 22.544], [3.661, 2.556, 20.79], [8.949, 6.862, 20.418], [5.464, 9.377, 22.741], [1.959, 6.852, 22.54], [2.222, 1.803, 15.158], [6.257, 2.885, 11.576], [7.204, 1.634, 24.528], [0.211, 9.69, 24.556], [0.209, 1.634, 24.517], [7.324, 4.03, 18.485], [3.711, 8.26, 23.02], [7.204, 6.893, 24.499], [9.565, 4.844, 15.666], [6.195, 8.479, 18.461], [4.856, 2.568, 15.747], [7.323, 7.982, 20.931], [8.951, 6.849, 22.541], [7.213, 9.689, 24.562], [8.832, 4.953, 19.541], [3.502, 10.191, 16.368], [6.937, 0.228, 20.651], [1.958, 5.601, 24.129], [10.57, 3.931, 17.439], [7.204, 3.006, 23.053], [1.832, 3.427, 19.407], [8.444, 0.155, 16.928], [8.956, 5.6, 24.131], [3.751, 7.692, 18.189], [10.44, 2.894, 20.747], [5.462, 0.338, 24.145], [1.962, 1.596, 22.565], [3.076, 9.687, 18.199], [8.959, 9.378, 22.739], [1.962, 0.338, 24.142], [10.203, 2.772, 15.12], [1.641, 1.671, 20.39], [0.988, 2.179, 16.597], [8.553, 2.331, 18.821], [1.96, 9.018, 19.776], [8.665, 1.282, 20.359], [8.73, 1.884, 12.843], [0.668, 8.805, 12.584], [0.823, 4.979, 14.579], [7.483, 1.651, 16.179], [10.475, 0.442, 20.53], [8.0, 1.519, 11.004], [5.406, 6.95, 17.654], [8.675, 10.34, 18.936], [6.493, 2.184, 14.44], [6.747, 0.045, 11.856], [3.504, 5.559, 20.06], [5.567, 8.049, 11.517], [3.69, 0.642, 14.741], [3.959, 8.141, 20.943], [4.286, 2.73, 11.382], [4.222, 2.005, 13.213], [0.062, 2.984, 12.973], [2.856, 9.995, 13.534], [0.218, 4.476, 19.333], [10.161, 6.545, 16.478], [6.274, 4.378, 14.352], [5.956, 7.462, 15.928], [6.394, 5.836, 18.838], [8.828, 4.477, 13.659]]}, "run_times": ["melt and quench of 2 cells with the learned potential PET-MAD, 64 runs (170 atoms): 2,126 to 9,686 s each on 4 vCPUs (AMD EPYC, Intel Xeon).", "r²SCAN relaxation, 126 runs (170 atoms): 477 to 2,727 s each on 16 vCPUs (AMD EPYC, Intel Xeon).", "HSE06 single point, 4 runs (170 atoms): 732 to 1,342 s each on 16 vCPUs (AMD EPYC, Intel Xeon)."]}